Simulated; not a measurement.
{"formula": "RbY2InSe4", "space_group": "P-6m2", "property": "orbital make-up of the electronic states", "method": {"name": "r²SCAN+rVV10, with Löwdin's projections of the states", "program": "our DFT code", "known_error": "In our tests on 61 crystals, our DFT code and VASP agreed within 0.05 eV on a centre and 1 point on a share nine times in ten, but another choice of orbitals often changes a share by 10 to 60% of itself, and typically moves a centre by 0.1 eV, or by 0.3 for an early metal's d and 0.7 for a metal's p."}, "notes": ["Our DFT code projects the states on free atoms' orbitals, made orthogonal by Löwdin's method, and our own script averages over energy, so counts and shares are approximate.", "A shell's centre is the mean energy of the middle 80% of its filled states, over all its element's atoms, and its marks are the means around their 10% and 90% points. Its count includes its share of the bonds, so a formally empty shell has one too.", "Energies are from the valence-band top, and states are counted down to −17 eV. A shell may have gaps between its marks, so its centre is a mean and needn't be a level. Weight in a distant band can pull a mark far out, and the centre too.", "The shares of the highest filled and the lowest empty state are means over any states that are degenerate with them. Those within 0.3 eV can differ, since a flatter band nearby can outweigh that state.", "The rest of the states lies in shells that aren't named, such as most elements' outer s, or in no orbital, as between the atoms. Most metals' empty p shells aren't projected on, so their neighbours' counts and shares take in part of that weight.", "The d shell of Y is wide enough to take in part of the neighbours' states, so its weight in the filled states can be too high.", "These states are calculated without spin–orbit coupling, which would split In 5p, Rb 4p and Se 4p.", "The remaining notes are on the crystal's structure and ground state.", "The gap in r²SCAN+rVV10 is typically 20 to 30% too narrow, by our tests."], "values": {"filled_shells": {"Rb 4p": {"electrons_per_atom": 6.0, "centre_eV": -11.39, "lower_mark_eV": -11.9, "upper_mark_eV": -11.2}, "Y 4d": {"electrons_per_atom": 1.8, "centre_eV": null, "lower_mark_eV": null, "upper_mark_eV": -1.5}, "In 5s": {"electrons_per_atom": 1.9, "centre_eV": -3.07, "lower_mark_eV": -5.3, "upper_mark_eV": -0.7}, "In 5p": {"electrons_per_atom": 0.9, "centre_eV": null, "lower_mark_eV": null, "upper_mark_eV": -2.0}, "Se 4p": {"electrons_per_atom": 4.8, "centre_eV": -2.44, "lower_mark_eV": -3.8, "upper_mark_eV": -1.3}}, "shares_within_0.3_eV_of_the_valence_band_top_percent": {"Se 4p": 61, "In 5s": 26, "Y 4d": 7, "the rest": 7}, "shares_within_0.3_eV_of_the_conduction_band_bottom_percent": {"Y 4d": 67, "Se 4p": 10, "In 5p": 9, "the rest": 13}, "shares_of_the_highest_filled_state_percent": {"Se 4p": 67, "In 5s": 24, "Y 4d": 1, "the rest": 8}, "shares_of_the_lowest_empty_state_percent": {"Y 4d": 76, "Se 4p": 8, "In 5s": 1, "the rest": 15}}, "structure": {"cell": {"a": 4.146, "c": 15.624}, "sites": [["Rb", "1a", 0, 0, 0], ["Y", "2h", "1/3", "2/3", 0.2549], ["In", "1f", "2/3", "1/3", 0.5], ["Se", "2g", 0, 0, 0.357], ["Se", "2i", "2/3", "1/3", 0.1536]], "relaxed_in": "r²SCAN+rVV10", "starting_structure": "a calculated one from the Open Quantum Materials Database"}, "ground_state": {"method": "r²SCAN+rVV10", "program": "our DFT code", "energy_above_hull_meV_per_atom": 20, "magnetic_order": "none"}, "notes_on_the_results": {"notes": ["Part of Y 4d lies far down, among the s bands, which pull its lower mark down to −11.3 eV, and can pull its centre too, which comes out at −3.42 eV, so neither is given as a value.", "Part of In 5p lies far down, among the s bands, which pull its lower mark down to −12.6 eV, and can pull its centre too, which comes out at −4.53 eV, so neither is given as a value.", "The highest energy at which Rb 4p holds most of the states is −11.00 eV, and the next band begins 5.40 eV above that."]}, "run_times": {"this_property": ["Our DFT code, r²SCAN+rVV10 single point with density of states (8 atoms, 147 k-points, 1,024-point k-mesh for the density of states): 28 s on 16 vCPUs (Intel Xeon)."]}}